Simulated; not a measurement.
{"formula": "Zr3Cu2Si4", "space_group": "C2/m", "property": "Bader charges", "method": {"name": "r²SCAN, with Bader's analysis of the density", "program": "our DFT code", "known_error": "In our tests on over 100 crystals, our DFT code's and VASP's mean charges of an element differed by 0.01 e in the median, and by about 0.3 e at most, in perchlorates, where our DFT code's match a calculation with all the electrons."}, "notes": ["Sites are numbered by element in the order of the structure's list, and are given only where an element's atoms differ by 0.05 e or more.", "A Bader charge is not an oxidation state: in a salt it's usually smaller, and in an alloy it also counts how the atoms share the space.", "Our own script averages the atoms' charges, and gives any maximum of the density on a bond between two like atoms of a non-metal or metalloid to those atoms.", "Electrons between the atoms, as in an electride, count as an atom's unless the density has a maximum there."], "structure": {"cell": {"a": 9.966, "b": 3.886, "c": 7.761, "beta": 109.39}, "sites": [["Zr", "2a", 0, 0, 0], ["Zr", "4i", 0.3774, 0, 0.3029], ["Cu", "4i", 0.3245, 0, 0.6642], ["Si", "4i", 0.0882, 0, 0.4134], ["Si", "4i", 0.2813, 0, 0.9337]], "relaxed_in": "r²SCAN", "starting_structure": "a calculated one from the Alexandria database"}, "values": {"mean_charges_e": {"Zr": 1.47, "Cu": -0.6, "Si": -0.8}, "charges_of_unlike_sites_e": {"Si1": -0.71, "Si2": -0.9}, "mean_basin_volumes_Å3": {"Zr": 14.4, "Cu": 14.1, "Si": 17.6}}, "ground_state": {"method": "r²SCAN", "program": "our DFT code", "energy_above_hull_meV_per_atom": 36, "magnetic_order": "none"}, "run_times": {"this_property": ["Our DFT code, r²SCAN single point with Bader charges (9 atoms, 750 k-points): 24 s on 16 vCPUs (Intel Xeon)."]}}